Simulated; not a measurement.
{"formula": "In3Ga2Sn2", "space_group": "C2/m", "property": "orbital make-up of the electronic states", "method": {"name": "r²SCAN, with Löwdin's projections of the states", "program": "our DFT code", "known_error": "In our tests on 61 crystals, our DFT code and VASP agreed within 0.05 eV on a centre and 1 point on a share nine times in ten, but another choice of orbitals often changes a share by 10 to 60% of itself, and typically moves a centre by 0.1 eV, or by 0.3 for an early metal's d and 0.7 for a metal's p."}, "notes": ["Our DFT code projects the states on free atoms' orbitals, made orthogonal by Löwdin's method, and our own script averages over energy, so counts and shares are approximate.", "A shell's centre is the mean energy of the middle 80% of its filled states, over all its element's atoms, and its marks are the means around their 10% and 90% points. Its count includes its share of the bonds, so a formally empty shell has one too.", "Energies are from the Fermi level, and states are counted down to −17 eV. A shell may have gaps between its marks, so its centre is a mean and needn't be a level. Weight in a distant band can pull a mark far out, and the centre too.", "Densities of states are of both spins, and are converged to about 5%, except beside narrow peaks and in dips. Those at the Fermi level are averaged over about 0.1 eV, so beside a steep edge they take in its tail.", "The rest of the states lies in shells that aren't named, such as most elements' outer s, or in no orbital, as between the atoms.", "These states are calculated without spin–orbit coupling, which would split In 5p and Sn 5p.", "The remaining notes are on the crystal's structure and ground state.", "r²SCAN puts grey tin, the reference for Sn, about 0.1 eV per atom too far below white tin, the metal (against the real difference in Mehl et al., arXiv:2010.07168). So a metal's formation energy can be about 0.1 eV too high for each Sn atom, as our fit to measured intermetallics also finds, with a wide scatter. That changes its energy above the hull only where elemental Sn is a competing phase."], "caution": "The crystal's structure or ground state is in some doubt; see the notes after the results.", "structure": {"cell": {"a": 11.954, "b": 4.2, "c": 7.252, "beta": 73.44}, "sites": [["In", "2a", 0, 0, 0], ["In", "4i", 0.3678, 0, 0.8083], ["Ga", "4i", 0.0864, 0, 0.567], ["Sn", "4i", 0.3106, 0, 0.2723]], "relaxed_in": "r²SCAN", "starting_structure": "a calculated one from the Alexandria database"}, "values": {"filled_shells": {"In 5s": {"electrons_per_atom": 1.3, "centre_eV": -4.49, "lower_mark_eV": -8.4, "upper_mark_eV": -1.1}, "In 5p": {"electrons_per_atom": 1.6, "centre_eV": -3.71, "lower_mark_eV": -8.9, "upper_mark_eV": -0.5}, "Ga 4s": {"electrons_per_atom": 1.2, "centre_eV": -5.9, "lower_mark_eV": -9.7, "upper_mark_eV": -1.6}, "Ga 4p": {"electrons_per_atom": 2.0, "centre_eV": -3.73, "lower_mark_eV": -8.5, "upper_mark_eV": -0.7}, "Sn 5s": {"electrons_per_atom": 1.4, "centre_eV": -6.81, "lower_mark_eV": -9.9, "upper_mark_eV": -2.2}, "Sn 5p": {"electrons_per_atom": 2.4, "centre_eV": -3.16, "lower_mark_eV": -7.5, "upper_mark_eV": -0.6}}, "states_at_the_fermi_level_per_eV_per_atom": 0.4, "mean_states_per_eV_per_atom_in_ranges_from_the_fermi_level": {"−1.5 to 0 eV": 0.45, "−0.3 to 0 eV": 0.4, "0 to 0.3 eV": 0.41, "0 to 1.5 eV": 0.43}, "shares_at_the_fermi_level_percent": {"In 5p": 30, "Sn 5p": 28, "Ga 4p": 17, "In 5s": 13, "Ga 4s": 6, "Sn 5s": 4, "the rest": 2}, "states_at_the_fermi_level_per_eV_per_atom_of_its_element": {"In 5s": 0.12, "In 5p": 0.28, "Ga 4s": 0.08, "Ga 4p": 0.23, "Sn 5s": 0.062, "Sn 5p": 0.39}}, "ground_state": {"method": "r²SCAN", "program": "our DFT code", "energy_above_hull_meV_per_atom": 85, "magnetic_order": "none"}, "notes_on_the_results": {"notes": ["Within 1.5 eV of the Fermi level the density of states, per eV and atom and averaged over about 0.1 eV, is highest (0.49) at −1.35 eV. Within 1.5 eV of the Fermi level it is lowest (0.39) at +0.60 eV.", "The remaining notes are on the crystal's structure and ground state.", "The crystal's relaxation moved far from the starting structure."]}, "run_times": {"this_property": ["Our DFT code, r²SCAN single point with density of states (7 atoms, 405 k-points, 2,890-point k-mesh for the density of states): 37 s on 16 vCPUs (AMD EPYC)."]}}